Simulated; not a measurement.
{"series": "on bare monoclinic HfO₂(-111): MCl₃ dissociates at its bond to Cl", "what_changes": "the central atom M", "about": "These values are gathered from the members' own records, and the series may have further members that aren't given here. A pair of members is compared in the methods that have both. The methods disagree on it if two put it in opposite orders, each by more than any stated margin, and it's otherwise too close to tell if one is within that margin. Signs are counted likewise. A percentage is null where the mean size is within the margin. Agreement between methods doesn't show that they're right.", "quantities": [{"quantity": "the adsorption energy, in eV", "methods_and_checks": ["Plane-wave PAW DFT on slabs in VASP 6.6.1, with no zero-point terms. A learned potential proposed the structures, r²SCAN+rVV10 converged them, and any other method is a single point on those. This sort of step missed our check against measurements. Against 2 measured activation energies of water's and methanol's sticking on Si(001), with zero-point terms added, r²SCAN+rVV10 was off by 0.45 eV on average (123% of their mean size), and too low in each. On the same structures the error was 0.27 eV (74%) in HSE06-D3(BJ), 0.33 eV (92%) in rev-vdW-DF2, 0.15 eV (40%) in RPBE. An apparent activation energy of sticking is only a rough measure of the saddle's energy from the gas. No precursor was checked. These checks, and any counts of repeated searches, are from calculations in our DFT code, another code. On our DFT code's structures for 81 cases, VASP's barriers and energies differed from that code's by a mean 0.016 eV in r²SCAN+rVV10 (1.4% of their mean size), by 0.009 eV or less in HSE06-D3(BJ) and RPBE (under 1%), and by 0.031 eV in rev-vdW-DF2 (3%). In the 38 quickest of 64 cases that were repeated whole, r²SCAN+rVV10's values differed by a median 0.013 eV (1%). But three of those searches ended with another path or site, and had values up to fourfold, or 1.5 eV, apart. RPBE has no dispersion term, so can put a state that dispersion binds, as it does a large adsorbed molecule, far too high. The methods' agreement is therefore also counted without it."], "members": [{"member": "Al (monomer)", "note": "Its own record lists a doubt. Its path starts with one bond already parted, for which no saddle was located.", "r²SCAN+rVV10": -3.64, "HSE06-D3(BJ)": -3.78, "rev-vdW-DF2": -3.23, "RPBE": -2.03}, {"member": "B", "r²SCAN+rVV10": -2.96, "HSE06-D3(BJ)": -3.1, "rev-vdW-DF2": -2.63, "RPBE": -1.36}], "agreement": {"margin": 0.03, "all methods but RPBE": {"on_each_member's_sign": {"agree": 2, "disagree": 0}, "on_each_pair's_order": {"agree": 1, "disagree": 0}}, "all methods": {"on_each_member's_sign": {"agree": 2, "disagree": 0}, "on_each_pair's_order": {"agree": 1, "disagree": 0}}, "HSE06-D3(BJ) against r²SCAN+rVV10": {"on_each_member's_sign": {"agree": 2, "disagree": 0}, "on_each_pair's_order": {"agree": 1, "disagree": 0}, "mean_difference": -0.14, "mean_absolute_difference_as_percent_of_the_mean_size": 4.2, "mean_absolute_difference_in_changes_between_members_as_percent_of_their_mean_size": 0.0}, "rev-vdW-DF2 against r²SCAN+rVV10": {"on_each_member's_sign": {"agree": 2, "disagree": 0}, "on_each_pair's_order": {"agree": 1, "disagree": 0}, "mean_difference": 0.37, "mean_absolute_difference_as_percent_of_the_mean_size": 11.2, "mean_absolute_difference_in_changes_between_members_as_percent_of_their_mean_size": 11.8}, "RPBE against r²SCAN+rVV10": {"on_each_member's_sign": {"agree": 2, "disagree": 0}, "on_each_pair's_order": {"agree": 1, "disagree": 0}, "mean_difference": 1.6, "mean_absolute_difference_as_percent_of_the_mean_size": 48.6, "mean_absolute_difference_in_changes_between_members_as_percent_of_their_mean_size": 1.5}}}, {"quantity": "the reaction energy, in eV", "methods_and_checks": ["Plane-wave PAW DFT on slabs in VASP 6.6.1, with no zero-point terms. A learned potential proposed the structures, r²SCAN+rVV10 converged them, and any other method is a single point on those. This sort of step missed our check against measurements. Against 2 measured activation energies of water's and methanol's sticking on Si(001), with zero-point terms added, r²SCAN+rVV10 was off by 0.45 eV on average (123% of their mean size), and too low in each. On the same structures the error was 0.27 eV (74%) in HSE06-D3(BJ), 0.33 eV (92%) in rev-vdW-DF2, 0.15 eV (40%) in RPBE. An apparent activation energy of sticking is only a rough measure of the saddle's energy from the gas. No precursor was checked. These checks, and any counts of repeated searches, are from calculations in our DFT code, another code. On our DFT code's structures for 81 cases, VASP's barriers and energies differed from that code's by a mean 0.016 eV in r²SCAN+rVV10 (1.4% of their mean size), by 0.009 eV or less in HSE06-D3(BJ) and RPBE (under 1%), and by 0.031 eV in rev-vdW-DF2 (3%). In the 38 quickest of 64 cases that were repeated whole, r²SCAN+rVV10's values differed by a median 0.013 eV (1%). But three of those searches ended with another path or site, and had values up to fourfold, or 1.5 eV, apart. RPBE has no dispersion term, so can put a state that dispersion binds, as it does a large adsorbed molecule, far too high. The methods' agreement is therefore also counted without it."], "members": [{"member": "Al (monomer)", "note": "Its own record lists a doubt.", "r²SCAN+rVV10": -3.65, "HSE06-D3(BJ)": -3.79, "rev-vdW-DF2": -3.17, "RPBE": -1.57}, {"member": "B", "note": "In RPBE another of its products lies lower.", "r²SCAN+rVV10": -2.95, "HSE06-D3(BJ)": -3.02, "rev-vdW-DF2": -2.59, "RPBE": -1.3}], "agreement": {"margin": 0.03, "all methods but RPBE": {"on_each_member's_sign": {"agree": 2, "disagree": 0}, "on_each_pair's_order": {"agree": 1, "disagree": 0}}, "all methods": {"on_each_member's_sign": {"agree": 2, "disagree": 0}, "on_each_pair's_order": {"agree": 1, "disagree": 0}}, "HSE06-D3(BJ) against r²SCAN+rVV10": {"on_each_member's_sign": {"agree": 2, "disagree": 0}, "on_each_pair's_order": {"agree": 1, "disagree": 0}, "mean_difference": -0.105, "mean_absolute_difference_as_percent_of_the_mean_size": 3.2, "mean_absolute_difference_in_changes_between_members_as_percent_of_their_mean_size": 10.0}, "rev-vdW-DF2 against r²SCAN+rVV10": {"on_each_member's_sign": {"agree": 2, "disagree": 0}, "on_each_pair's_order": {"agree": 1, "disagree": 0}, "mean_difference": 0.42, "mean_absolute_difference_as_percent_of_the_mean_size": 12.7, "mean_absolute_difference_in_changes_between_members_as_percent_of_their_mean_size": 17.1}, "RPBE against r²SCAN+rVV10": {"on_each_member's_sign": {"agree": 2, "disagree": 0}, "on_each_pair's_order": {"agree": 1, "disagree": 0}, "mean_difference": 1.87, "mean_absolute_difference_as_percent_of_the_mean_size": 56.5, "mean_absolute_difference_in_changes_between_members_as_percent_of_their_mean_size": 61.4}}}]}